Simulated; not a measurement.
{"film": "amorphous In–Ga–Zn oxide (In:Ga:Zn = 2:3:1)", "defect": "an oxygen vacancy", "method": "Plane-wave PAW DFT in VASP 6.6.1, with the potentials In_d, Ga_d_GW, Zn, O and H, at 450 eV, in a periodic amorphous cell of about 72 metal atoms, made self-consistent at the one k-point (¼, ¼, ¼). Each run begins with a rough one in PBEsol, which in a charged cell gives a BRMIX warning, as it starts from neutral atoms. Every run is a single point at a structure that r²SCAN relaxed in our DFT code, in a cell that a learned potential had quenched. A defect's structure is a minimum from a search about one site. It needn't be the lowest there, nor its charge the stable one. The cell has one defect for about 100 O, and a uniform background cancels any charge. Its O are matched to the perfect film's by the least movement, which also names any vacant site, and a distance from the defect is from the nearest of that site and its H. r²SCAN and LAK are meta-GGAs, and HSE06 is a screened hybrid. A hyperfine coupling, as ESR or ENDOR sees it, is between the cell's one unpaired electron and a nucleus, with the atoms at rest, scalar relativity and no spin–orbit coupling. It has an isotropic (Fermi contact) part and a dipolar one, and its principal values include both. The core's polarisation is included for O, and left out for the metals. The nuclear g-factors are 5.586 for ¹H, −0.758 for ¹⁷O, 1.231 for ¹¹⁵In, 1.344 for ⁶⁹Ga and 0.350 for ⁶⁷Zn, from PySCF's table. An atom's spin is that within its own sphere, so the atoms' spins add up to less than one, and H's small sphere holds only about 37% of a neutral H atom's. The spread is the share of the atoms over which the spin lies, by the participation ratio of their spins' sizes. The pattern's standard deviation is that in field of all the ESR lines together, resolved splittings included, from the couplings of all the cell's In, Ga and H, taken as those isotopes, over all directions, at a g of 2 and in a much greater field. It isn't one line's width, and where one nucleus gives most of it, ESR may see separate lines. In, Ga and Zn count as bonded to O within 2.65, 2.35 and 2.5 Å, and to H within 2.45, 2.2 and 2.25, and H to O within 1.3.", "film's_making": "The film is modelled by 8 cubic, periodic and stoichiometric cells of 174 atoms, with no surface and no hydrogen of their own. A learned potential cooled each from a melt, at 10 K/ps from 1,900 to 700 K, at no pressure. r²SCAN relaxed the cells to zero pressure, though a cube keeps a shear stress of about 1 GPa, and aged them: it put a vacancy (neutral, and +2) or a proton at each O, or a hydride beside each metal atom, relaxed, undid that and relaxed again, and kept any form that was over 0.04 eV lower with no O–O or metal–metal bond. A wider search can still find lower ones. A sputtered or ALD film isn't made so, and its structure may differ.", "known_errors": "Such a form is almost never the stable one, and many sites have none. Of about 2,100, 99% lay over the mean of the two neighbouring charges in HSE06, and a neutral H atom by 1.7 to 3.2 eV. In eight small radicals in r²SCAN, each element's largest principal values were on average within 3% of those of PySCF with all electrons. In another, whose spin lies in a p orbital of O, r²SCAN's isotropic part there was 50% too large, and HSE06's 4%. At a Zn with spin in its d shell, the core's term that is left out can exceed the isotropic coupling. In six defects' cells in r²SCAN, four k-points moved the largest isotropic coupling by at most 3%, though in three the gap closed, so a larger cell, which wasn't tried, might not hold the electron so. LAK's and HSE06's values are at r²SCAN's structure, and would differ at their own. No second code has repeated a film.", "lab_check": "Against the largest principal values at ten nuclei, of interstitial Zn in ZnSe, H in CaF₂, muonium in MgO and the radicals ZnH, GaO and InO, HSE06's median miss was 5%, with eight within 30%, which passes our bars of 15% and three quarters. r²SCAN's was 5%, and LAK's 6%. But the only Ga and In among them, in GaO and InO, were 46 and 68% too small in HSE06, 30 and 44% in r²SCAN, and 10 and 12% in LAK. We found no measured coupling of a vacancy, or in a film.", "series": "Hyperfine couplings: oxygen vacancies in amorphous In–Ga–Zn oxide (In:Ga:Zn = 2:3:1)", "cell": {"name": "cell 8, site 119", "atoms_with_no_defect": "In24 Ga36 Zn12 O102", "side_Å": 12.92, "film's_density_g/cm³": 5.81}, "charge": "+1", "metals_about_the_vacant_site_in_the_perfect_film": "InGaZn", "atoms_within_4_Å_of_the_defect_or_described_below,_by_their_numbers_in_this_cell,_xyz_in_Å": "the vacant site: 0.00 0.00 0.00; In 20: 0.98 0.92 -1.28; Zn 71: -1.58 -1.52 -0.53; O 149: -1.35 1.40 1.41; Ga 48: -0.51 0.13 2.57; O 166: 1.15 -0.69 2.33; O 108: -1.77 -1.29 1.60; O 120: -2.22 0.13 -1.67; In 3: -2.43 1.70 -0.33; O 111: -0.72 2.61 -1.29; O 131: 2.02 -2.14 -0.81; O 97: -0.70 -2.14 -2.16; In 19: 1.69 -2.43 1.28; O 145: 0.28 0.56 -3.26; O 132: -0.11 -3.33 0.61; O 72: 1.93 2.81 -0.57; O 119: 2.80 0.22 -2.29; Ga 45: 0.88 -3.01 -2.02; O 147: 0.04 1.80 3.40; Ga 31: -1.44 0.00 -3.66; Ga 26: -1.28 -3.08 2.15; In 13: -4.12 -0.64 -2.25; In 11: 0.26 4.20 -0.24; Zn 69: 2.57 3.87 -2.14", "electrons": "one more than O²⁻, OH⁻, H⁻ and H₂ need", "spin's_spread": {"r²SCAN": 0.024, "LAK": 0.024, "HSE06": 0.019}, "atom_with_the_most_spin_in_its_sphere": {"r²SCAN": "In 20", "LAK": "In 20", "HSE06": "In 20"}, "nuclei,_which_are_any_H_and_the_atoms_with_the_most_spin_or_contact_density": [{"nucleus": "¹¹⁵In of atom 20", "neighbours": "O at 2.14, 2.20, 2.23 and 2.39 Å; nearest metal Zn at 3.21 Å", "from_the_defect_Å": 1.85, "in_the_perfect_film": "O at 2.06, 2.08, 2.14, 2.20 and 2.32 Å; nearest metal Zn at 3.20 Å", "moved_from_there_Å": 0.29, "spin_in_s,_p_and_d": {"r²SCAN": "0.210 0.097 -0.002", "LAK": "0.224 0.100 -0.006", "HSE06": "0.245 0.095 0.001"}, "isotropic_coupling_MHz": {"r²SCAN": 6663, "LAK": 6915, "HSE06": 7023}, "principal_values_MHz": {"r²SCAN": [6568, 6569, 6852], "LAK": [6813, 6814, 7119], "HSE06": [6923, 6926, 7220]}}, {"nucleus": "¹⁷O of atom 145", "neighbours_(and_how_many_O_each_metal_has)": "Ga at 1.85 Å (5 O), Zn at 2.11 Å (4 O), In at 2.14 Å (4 O), Zn at 2.16 Å (4 O)", "from_the_defect_Å": 3.32, "in_the_perfect_film": "Ga at 1.89 Å (5 O), In at 2.08 Å (5 O), Zn at 2.11 Å (4 O), Zn at 2.15 Å (4 O)", "moved_from_there_Å": 0.21, "spin_in_s,_p_and_d": {"r²SCAN": "0.004 0.046 0.000", "LAK": "0.004 0.047 0.000", "HSE06": "0.004 0.045 0.000"}, "isotropic_coupling_MHz": {"r²SCAN": -31.9, "LAK": -33.1, "HSE06": -34.7}, "principal_values_MHz": {"r²SCAN": [-22.7, -22.9, -50.2], "LAK": [-24.2, -24.3, -50.6], "HSE06": [-25.4, -25.6, -53.1]}}, {"nucleus": "¹⁷O of atom 72", "neighbours_(and_how_many_O_each_metal_has)": "Zn at 2.00 Å (4 O), In at 2.19 Å (6 O), In at 2.23 Å (4 O), In at 2.25 Å (6 O)", "from_the_defect_Å": 3.45, "in_the_perfect_film": "Zn at 2.06 Å (5 O), In at 2.14 Å (5 O), In at 2.17 Å (6 O), In at 2.30 Å (6 O)", "moved_from_there_Å": 0.11, "spin_in_s,_p_and_d": {"r²SCAN": "0.006 0.040 0.000", "LAK": "0.006 0.044 0.000", "HSE06": "0.006 0.040 0.000"}, "isotropic_coupling_MHz": {"r²SCAN": -53.3, "LAK": -54.6, "HSE06": -56.1}, "principal_values_MHz": {"r²SCAN": [-45.4, -45.5, -69.2], "LAK": [-46.8, -46.9, -70.3], "HSE06": [-47.9, -48.0, -72.3]}}, {"nucleus": "⁶⁷Zn of atom 71", "neighbours": "O at 1.96, 1.98, 2.11 and 2.15 Å; nearest metal Ga at 3.11 Å", "from_the_defect_Å": 2.25, "in_the_perfect_film": "O at 1.95, 1.97, 1.98 and 2.04 Å; nearest metal Ga at 3.11 Å", "moved_from_there_Å": 0.41, "spin_in_s,_p_and_d": {"r²SCAN": "0.002 0.002 0.004", "LAK": "0.001 0.001 0.005", "HSE06": "0.002 0.002 0.003"}, "isotropic_coupling_MHz": {"r²SCAN": 10.5, "LAK": 6.7, "HSE06": 10.1}, "principal_values_MHz": {"r²SCAN": [9.1, 10.1, 12.3], "LAK": [5.1, 6.3, 8.6], "HSE06": [8.9, 9.7, 11.9]}}, {"nucleus": "⁶⁷Zn of atom 69", "neighbours": "O at 1.90, 1.99, 2.00 and 2.11 Å; nearest metal Ga at 2.82 Å", "from_the_defect_Å": 5.11, "in_the_perfect_film": "O at 1.92, 2.03, 2.03, 2.06 and 2.27 Å; nearest metal Ga at 2.71 Å", "moved_from_there_Å": 0.14, "spin_in_s,_p_and_d": {"r²SCAN": "0.003 0.001 0.001", "LAK": "0.002 0.002 0.001", "HSE06": "0.002 0.001 0.001"}, "isotropic_coupling_MHz": {"r²SCAN": 11.7, "LAK": 10.9, "HSE06": 9.9}, "principal_values_MHz": {"r²SCAN": [11.2, 11.4, 12.5], "LAK": [10.4, 10.6, 11.8], "HSE06": [9.5, 9.6, 10.6]}}, {"nucleus": "¹¹⁵In of atom 13", "neighbours": "O at 2.10, 2.12, 2.13, 2.25 and 2.27 Å; nearest metal Ga at 3.09 Å", "from_the_defect_Å": 4.74, "in_the_perfect_film": "O at 2.10, 2.16, 2.18, 2.21, 2.25 and 2.30 Å; nearest metal Ga at 3.13 Å", "moved_from_there_Å": 0.25, "spin_in_s,_p_and_d": {"r²SCAN": "0.003 0.001 0.000", "LAK": "0.003 0.001 0.000", "HSE06": "0.003 0.001 0.000"}, "isotropic_coupling_MHz": {"r²SCAN": 83.5, "LAK": 69.0, "HSE06": 72.1}, "principal_values_MHz": {"r²SCAN": [82.2, 82.3, 86.1], "LAK": [67.6, 67.8, 71.7], "HSE06": [70.8, 71.0, 74.7]}}, {"nucleus": "¹¹⁵In of atom 11", "neighbours": "O at 2.10, 2.14, 2.14, 2.19, 2.24 and 2.47 Å; nearest metal Zn at 3.01 Å", "from_the_defect_Å": 4.21, "in_the_perfect_film": "O at 2.11, 2.14, 2.15, 2.17, 2.23 and 2.43 Å; nearest metal Zn at 3.02 Å", "moved_from_there_Å": 0.09, "spin_in_s,_p_and_d": {"r²SCAN": "0.003 0.000 0.000", "LAK": "0.002 0.000 0.000", "HSE06": "0.003 0.000 0.000"}, "isotropic_coupling_MHz": {"r²SCAN": 81.0, "LAK": 59.0, "HSE06": 78.0}, "principal_values_MHz": {"r²SCAN": [80.4, 80.6, 82.0], "LAK": [58.3, 58.7, 59.9], "HSE06": [77.4, 77.5, 79.2]}}], "ESR_pattern's_standard_deviation_mT": {"whole": {"r²SCAN": 684.0, "LAK": 709.8, "HSE06": 720.9}, "without_the_nucleus_that_adds_most": {"r²SCAN": 14.1, "LAK": 10.8, "HSE06": 12.1}}, "run_times": ["r²SCAN single point with spin, and hyperfine couplings, in VASP (173 atoms): 2,389 s on 16 vCPUs (AMD EPYC).", "LAK single point with spin, and hyperfine couplings, in VASP (173 atoms): 2,045 s on 16 vCPUs (Intel Xeon).", "HSE06 single point with spin, and hyperfine couplings, in VASP (173 atoms): 2,511 s on 32 vCPUs (AMD EPYC)."]}